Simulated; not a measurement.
{"series": "Guests making the same hops into vacancies of amorphous MoN, in which only the guest changes", "guest": "K", "host": "amorphous MoN", "what": "One K atom on a site of Mo, hopping into a vacancy of that site's element beside it. A real glass needn't diffuse by vacancies, which can close up, above all when it's warm.", "method": "Plane-wave PAW DFT in our DFT code, in neutral cells at the host's own lattice, with a Gaussian smearing of 0.1 eV and no vibrational terms. r²SCAN relaxed the atoms to about 0.025 eV/Å, and ran climbing-image elastic bands to 0.06, at the one k-point (¼, ¼, ¼) and without the program's default test that a top has only one unstable direction. Its energies are single points with a search for lower electronic states, on a shifted 2×2×2 mesh, with a smooth cutoff centred on 510 eV, and are extrapolated to no smearing. PBEsol and RPBE have the same structures, scaled to the host's volume in that functional, with no relaxation or search of their own, so a very low barrier can come out negative. They start from r²SCAN's state, or for a foreign guest from V to Ni afresh, with a moment on it.", "search": "The learned potential PET-MAD-S 1.6 tried 24 random vacancies, each with up to three of its nearest like atoms. 24 stayed open at both ends of a hop with a barrier, and each took its easiest such hop. r²SCAN ran 12 of them for the host's own atom, and these are among those that it confirmed. So they aren't a fair sample of all its sites, and probably favour that atom over a guest. A guest starts from that atom's band. The potential also relaxed three bowed paths for it, and r²SCAN ran the lowest that went another way, if that was about as low. Other neighbours' hops, and the vacancy's way back round the guest, weren't tried.", "definitions": "The substitution energy is that of exchanging a host atom for the guest, with both elements as reservoirs. It and the binding count from any lower state to which the host relaxed once its atom was put back (host_settled_by_eV). A vacancy's formation energy is against its own element too. The binding is positive where the guest makes the vacancy cheaper to form. The barrier is the path's top over its start. The activation over the host's own atom is the guest's barrier, less that atom's on the same hop and less the binding. An element's reference is its crystal, relaxed in each functional: body-centred cubic K; body-centred cubic Mo. A rate is (kT/h) exp(−barrier/kT), with that prefactor assumed, for a guest that is already at the start. It ignores the hop back, and so is no rate of diffusion. Neighbours lie within 0.45 Å of the sum of the two covalent radii. Charges and volumes are Bader's, and are null where the program warned of unstable basins at or beside the guest, and for Be, whose charges proved erratic. Moments are Hirshfeld's, and in a host that is otherwise no magnet a small one on the cell alone may be an artefact. atoms_near lists those within 3.6 Å of the guest, by their x, y and z from it in Å. band is at the one k-point, and gives each image's distance of the guest from its start in Å, and its energy in eV. Of the other bands, an unfinished one was usually stopped as too high, so its top is no saddle, and one to no well ends under 0.05 eV below its top. band's_warnings are the program's own codes. estimated_change_at_a_relaxed_volume_eV comes from the pressures and the bulk modulus, and isn't included in any value.", "lab_check": "This sort of host hasn't been checked. In metallic glasses, changes between guests in the main method's mean activation over the host's own atom missed those in measured activation energies of diffusion by 105% of their size.", "known_errors": "Sites differ, and one guest's barriers in one host scatter by a median 60% of their mean. A missed path leaves a barrier too high. Twice as many bowed paths from another seed moved 48 barriers by a mean of 0.000 eV (0.0% of their mean size). Going from the one k-point to the mesh moved 1309 barriers of voids and vacancies by a mean of 0.05 eV (5% of their mean size), and a 3×3×3 mesh then moved 16 voids' barriers by a mean of 0.02 eV (1% of their mean size). VASP's r²SCAN, on the same structures, differed from 23 barriers by a mean of 0.005 eV (0.5% of their mean size). The test of a top's order left 13 voids' barriers unchanged, 12 of them in metallic glasses. Three more, in trial cells of nitrides, gave no comparison, as the repeat found a lower start. No larger cell was tried.", "the_host": {"cells": "3 periodic cells with no surface, chosen from four or five for a low energy and no strong Bragg peak, though so small a cell can be partly ordered or demixed. Learned potentials quenched them from the melt (NEP89, under 1 GPa, at about 400 K/ps; PET-MAD-S 1.6 at about 200 K/ps), with springs to keep hot anions from pairing. The learned PET-MAD-S 1.6 annealed each briefly and kept whichever of 430 or more local disturbances, swaps of unlike atoms among them, lowered it, and r²SCAN relaxed it to about zero stress. Such a glass can still settle further, and a deposited film can be more porous, less pure or crystalline.", "atoms_in_a_cell": {"Mo": 56, "N": 56}, "in_r²SCAN_without_spin": {"density_g_cm3": 7.95, "one_cell's_rough_bulk_modulus_GPa": 240, "states_at_the_Fermi_level_per_eV_and_atom": 0.39, "mean_Bader_charges_e": {"Mo": 1.4, "N": -1.4}}}, "over_the_hops": {"on_Mo_sites": {"substitution_energy_eV": {"count": 3, "mean": {"r²SCAN": 3.39, "PBEsol": 3.67, "RPBE": 3.66}, "r²SCAN's_range": [2.19, 4.64], "r²SCAN's_standard_error": 0.71, "methods'_agreement_beyond_0.05_eV": {"on_each_member's_sign": {"agree": 3, "disagree": 0}, "on_each_pair's_order": {"agree": 3, "disagree": 0}}}, "activation_over_the_host's_own_atom_eV": null}}, "hops": [{"hop": 1, "cell": 1, "between_sites_of": "Mo", "no_binding": "Beside the vacancy the guest led to an arrangement that is lower for the host's own atom too, and that gain would count as binding.", "doubts": ["Some of these results are doubtful; see the notes after them."], "substitution_energy_eV": {"r²SCAN": 4.64, "PBEsol": 4.96, "RPBE": 4.96}, "barrier_of_the_host's_own_atom_eV": {"r²SCAN": 0.97, "PBEsol": 1.08, "RPBE": 1.12}, "vacancy's_formation_energy_with_no_guest_eV": {"PBEsol": 2.92, "RPBE": 2.32}, "in_r²SCAN": {"with_no_vacancy": {"distance_from_the_site_Å": 0.3, "neighbours": {"Mo": {"count": 12, "shortest_Å": 2.78, "mean_Å": 3.16}, "N": {"count": 6, "shortest_Å": 2.33}}, "charge_e": 0.6, "volume_Å³": 12.4, "moment_μB": 0.0}, "at_the_start": {"neighbours": {"Mo": {"count": 13, "shortest_Å": 2.71, "mean_Å": 3.39}, "N": {"count": 8, "shortest_Å": 2.39, "mean_Å": 2.75}}, "charge_e": 0.67, "volume_Å³": 13.5, "moment_μB": 0.0}, "at_the_top": {"neighbours": {"Mo": {"count": 13, "shortest_Å": 2.7, "mean_Å": 3.41}, "N": {"count": 8, "shortest_Å": 2.42, "mean_Å": 2.78}}, "charge_e": 0.67, "volume_Å³": 13.8, "moment_μB": 0.0, "atoms_near": "N 1.35 1.47 -1.36; N -1.04 -2.14 -1.00; N 1.06 1.67 1.74; N 1.25 -2.05 1.20; Mo 1.31 -0.29 2.34; Mo -2.54 -0.72 -0.85; N -2.08 1.22 -1.44; Mo -0.46 1.31 -2.53; N 2.08 -1.33 -1.54; N -2.59 0.86 1.28; Mo -1.58 -0.48 2.65; N -1.68 -2.14 1.65; Mo 2.54 2.01 0.40; Mo 2.99 -1.39 0.41; Mo -0.36 -3.25 0.56"}, "moving_most_across_the_top": "Mo, 4.9 Å from the guest", "at_the_end": {"neighbours": {"Mo": {"count": 12, "shortest_Å": 2.95, "mean_Å": 3.39}, "N": {"count": 6, "shortest_Å": 2.39, "mean_Å": 2.64}}, "charge_e": 0.69, "volume_Å³": 14.6, "moment_μB": 0.0, "cell's_moment_μB": 0.7}, "jump_Å": 2.2, "neighbours_left_behind": 10, "other_atoms_that_moved_over_1_Å": ["Mo 1.4", "Mo 1.0"], "band": [[0.0, 0.0], [0.1, 0.53], [0.0, -0.49], [0.1, -0.39], [0.3, -0.33], [1.2, -0.74], [2.0, -0.74], [2.2, -0.64], [2.2, -0.78]], "other_bands'_tops_eV": ["0.53"], "moved_with_spin": false, "rise_in_the_cell's_pressure_from_start_to_top_GPa": -0.16, "estimated_change_at_a_relaxed_volume_eV": {"barrier": 0.0}}, "notes_on_the_results": {"doubts": ["The motion across the top is chiefly that of other atoms, so the barrier of the hopping atom's own step may differ."]}}, {"hop": 2, "cell": 1, "between_sites_of": "Mo", "no_barrier": "The guest hardly rests at its start, as its path rises by under 0.05 eV, on the band or in the single points.", "no_binding": "The pair falls from its start with hardly any barrier, so that is no resting place.", "doubts": ["Some of these results are doubtful; see the notes after them."], "substitution_energy_eV": {"r²SCAN": 3.33, "PBEsol": 3.6, "RPBE": 3.62}, "barrier_of_the_host's_own_atom_eV": {"r²SCAN": 1.17, "PBEsol": 1.1, "RPBE": 1.17}, "vacancy's_formation_energy_with_no_guest_eV": {"r²SCAN": 1.93, "PBEsol": 2.22, "RPBE": 1.52}, "in_r²SCAN": {"with_no_vacancy": {"distance_from_the_site_Å": 0.5, "neighbours": {"Mo": {"count": 10, "shortest_Å": 2.77, "mean_Å": 3.2}, "N": {"count": 7, "shortest_Å": 2.31, "mean_Å": 2.55}}, "charge_e": 0.66, "volume_Å³": 12.5, "moment_μB": 0.0}, "at_the_start": {"neighbours": {"Mo": {"count": 11, "shortest_Å": 3.07, "mean_Å": 3.5}, "N": {"count": 7, "shortest_Å": 2.38, "mean_Å": 2.65}}, "charge_e": 0.75, "volume_Å³": 14.9, "moment_μB": 0.0, "atoms_near": "N 1.28 -1.93 0.54; N -2.19 0.78 0.77; N 1.87 1.68 -0.61; N -1.53 -1.68 -1.24; N 0.10 1.96 1.99; N -0.68 1.08 -2.57; N 1.61 -1.19 -2.08; Mo -2.84 -1.15 0.20; Mo 2.82 -1.22 -0.43; Mo -1.66 2.50 1.02; Mo 1.04 2.98 0.61; Mo 0.71 2.37 -2.05; Mo 0.05 -2.47 -2.30"}}, "notes_on_the_results": {"doubts": ["At the start, a host atom lies over 1 Å from its place in the hop of the host's own atom."]}}, {"hop": 3, "cell": 2, "between_sites_of": "Mo", "no_barrier": "From both sites the guest relaxed to within 1 Å of one place, so it makes no hop between them.", "substitution_energy_eV": {"r²SCAN": 2.19, "PBEsol": 2.46, "RPBE": 2.4}, "barrier_of_the_host's_own_atom_eV": {"r²SCAN": 1.79, "PBEsol": 1.87, "RPBE": 1.65}, "vacancy's_formation_energy_with_no_guest_eV": {"r²SCAN": 1.06, "PBEsol": 1.34, "RPBE": 0.83}, "in_r²SCAN": {"with_no_vacancy": {"distance_from_the_site_Å": 0.4, "neighbours": {"Mo": {"count": 12, "shortest_Å": 2.87, "mean_Å": 3.25}, "N": {"count": 5, "shortest_Å": 2.4, "mean_Å": 2.55}}, "charge_e": 0.64, "volume_Å³": 13.5, "moment_μB": 0.0}, "at_the_start": {"neighbours": {"Mo": {"count": 12, "shortest_Å": 2.87, "mean_Å": 3.38}, "N": {"count": 6, "shortest_Å": 2.45, "mean_Å": 2.66}}, "charge_e": 0.7, "volume_Å³": 14.5, "moment_μB": 0.0, "atoms_near": "N -1.07 -2.19 0.27; N 0.75 -1.39 -2.01; N -0.76 2.49 -0.16; N 2.06 -1.51 0.72; N -1.04 0.80 -2.43; Mo 1.00 2.59 0.74; N 1.54 0.96 2.30; Mo -2.70 -1.01 0.96; Mo 2.42 -1.70 -1.20; Mo -1.96 2.11 1.43; N -3.09 0.87 0.33; Mo 3.04 0.14 1.19; Mo 0.50 -3.07 1.29; Mo -0.27 -3.05 -1.43; Mo -2.82 0.00 -2.02; Mo -0.11 2.77 -2.10; N 2.89 2.03 0.28"}}}, {"hop": 4, "cell": 3, "between_sites_of": "Mo", "no_barrier": "From both sites the guest relaxed to within 1 Å of one place, so it makes no hop between them.", "no_binding": "The host seems to have settled around this guest, and that gain would count as the guest's.", "no_substitution_energy": "The host seems to have settled around this guest, and that gain would count as the guest's.", "doubts": ["At the start, the guest lies over 1 Å from its place in the hop of the host's own atom."], "barrier_of_the_host's_own_atom_eV": {"r²SCAN": 1.16, "PBEsol": 1.19, "RPBE": 1.07}, "vacancy's_formation_energy_with_no_guest_eV": {"PBEsol": 1.6, "RPBE": 0.71}, "in_r²SCAN": {"with_no_vacancy": {"distance_from_the_site_Å": 0.5, "neighbours": {"Mo": {"count": 12, "shortest_Å": 2.77, "mean_Å": 3.33}, "N": {"count": 6, "shortest_Å": 2.39, "mean_Å": 2.63}}, "charge_e": 0.67, "volume_Å³": 14.0, "moment_μB": 0.0, "cell's_moment_μB": 0.9}, "at_the_start": {"neighbours": {"Mo": {"count": 11, "shortest_Å": 3.2, "mean_Å": 3.47}, "N": {"count": 6, "shortest_Å": 2.34, "mean_Å": 2.59}}, "charge_e": 0.77, "volume_Å³": 15.5, "moment_μB": 0.0, "atoms_near": "N 0.35 -0.13 2.32; N 0.69 -1.79 -1.65; N -2.08 -0.97 -1.08; N 0.64 2.37 0.97; N -0.71 1.24 -2.31; N 2.37 0.60 -1.34; Mo -1.00 -1.26 -2.77; Mo 2.33 2.30 -0.11; Mo -2.59 1.01 -1.80; Mo 1.17 -3.10 -0.30; N 3.02 0.69 1.32; Mo 1.12 1.88 -2.64; Mo 1.62 1.35 2.75; Mo -0.92 3.16 -1.13; N -1.01 -3.38 0.12; Mo 0.34 -1.92 3.00; N 1.02 -3.04 1.60"}}}], "run_times": ["r²SCAN relaxations and elastic bands in our DFT code, for a hop into a vacancy, 8 runs (111 atoms): 21 to 97 s each on one H100.", "searches for lower electronic states, and single points in r²SCAN, PBEsol and RPBE, in our DFT code, 6 runs (111 to 112 atoms): 28 to 104 s each on one H200.", "a search for paths on the learned potential PET-MAD-S 1.6, 4 runs (111 atoms): 107 to 886 s each on 4 vCPUs (AMD EPYC).", "searches for lower electronic states, and single points in r²SCAN, PBEsol and RPBE, in our DFT code, 9 runs (111 to 112 atoms): 30 to 101 s each on one H100.", "r²SCAN relaxations in our DFT code, of a guest on the host's site, 4 runs (112 atoms): 160 to 414 s each on 8 vCPUs (AMD EPYC 9755).", "r²SCAN relaxation of an element's crystal in our DFT code, 2 runs (1 atoms): 8 to 9 s each on 8 vCPUs (AMD EPYC).", "PBEsol relaxation of an element's crystal in our DFT code, 2 runs (1 atoms): 7 s each on 8 vCPUs (AMD EPYC).", "RPBE relaxation of an element's crystal in our DFT code, 2 runs (1 atoms): 6 to 8 s each on 8 vCPUs (AMD EPYC)."]}